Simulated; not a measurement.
{"formula": "Ba2TeO5", "space_group": "C2/c", "property": "phonon spectrum", "method": {"name": "harmonic phonons by finite displacements in r²SCAN", "program": "Our DFT code for the forces and phonopy 4.13 for the interpolation, with our own scripts for the force constants and sums", "known_error": "In our tests of r²SCAN, 11 of 136 crystals with a measured structure had an imaginary mode, and in 7 crystals whose lowest mode was at 20i to 73i cm⁻¹, VASP's lay within 9 cm⁻¹ of it."}, "notes": ["The LO–TO splitting is from Born charges and ε∞ found by perturbation theory in our DFT code with r²SCAN.", "The optical frequencies at Γ are without the shift of the longitudinal modes.", "The zone's boundary is listed only where a wave doubles the cell.", "A negative frequency is an imaginary one.", "Wavevectors q are in the reciprocal axes of the conventional cell.", "The values leave out spin–orbit coupling.", "The remaining notes are on the crystal's structure and ground state.", "The gap in r²SCAN is typically 20 to 30% too narrow, by our tests."], "caution": "Some of these results are doubtful; see the notes after them.", "values": {"has_imaginary_modes": true, "most_imaginary_frequency_cm-1": -14, "most_imaginary_at": "q = (0, 1/2, 0)", "highest_frequency_cm-1": 737, "optical_frequencies_at_gamma_cm-1": [38, 42, 78, 83, 108, 112, 115, 115, 116, 118, 125, 138, 144, 172, 174, 175, 190, 205, 222, 247, 252, 284, 295, 296, 310, 336, 381, 384, 392, 392, 420, 430, 443, 447, 449, 520, 523, 572, 584, 614, 624, 664, 673, 692, 705], "highest_longitudinal_frequency_at_gamma_cm-1": 737, "frequencies_at_zone_boundary_cm-1": {"q = (1/2, 1/2, 0)": [8, 44, 64, 70, 72, 76, 77, 95, 97, 104, 106, 122, 127, 137, 146, 150, 161, 168, 181, 186, 205, 224, 248, 266, 286, 290, 297, 309, 338, 371, 384, 386, 402, 420, 437, 438, 471, 477, 517, 523, 570, 615, 622, 626, 666, 695, 706, 725], "q = (1/2, 1/2, 1/2)": [39, 55, 62, 65, 78, 81, 92, 96, 101, 105, 119, 121, 123, 129, 142, 149, 158, 165, 177, 182, 216, 218, 266, 274, 288, 295, 335, 338, 350, 359, 372, 372, 389, 405, 432, 435, 468, 477, 520, 532, 583, 591, 626, 636, 684, 685, 704, 705], "q = (0, 0, 1/2)": [42, 42, 62, 62, 87, 87, 102, 102, 109, 109, 118, 118, 130, 130, 144, 144, 162, 162, 173, 173, 219, 219, 263, 263, 298, 298, 335, 335, 355, 355, 388, 388, 415, 415, 434, 434, 458, 458, 536, 536, 597, 597, 633, 633, 673, 673, 699, 699], "q = (1, 0, 1/2)": [43, 43, 74, 74, 74, 74, 101, 101, 106, 106, 109, 109, 120, 120, 142, 142, 174, 174, 178, 178, 214, 214, 265, 265, 294, 294, 326, 326, 351, 351, 380, 380, 428, 428, 437, 437, 464, 464, 525, 525, 590, 590, 645, 645, 669, 669, 699, 699], "q = (1, 0, 0)": [50, 56, 60, 63, 72, 76, 85, 92, 93, 101, 112, 116, 140, 144, 149, 155, 163, 165, 179, 182, 212, 218, 245, 257, 275, 294, 303, 305, 339, 369, 376, 378, 424, 432, 433, 437, 450, 483, 519, 531, 583, 619, 639, 643, 665, 692, 699, 703]}, "dispersion_cm-1": {"(ζ, 0, 0)": {"ζ = 0": [0, 0, 0, 42, 43, 78, 83, 108, 112, 115, 115, 116, 118, 138, 144, 166, 174, 175, 184, 190, 205, 222, 247, 253, 284, 296, 300, 310, 336, 384, 390, 392, 420, 430, 435, 443, 447, 449, 521, 523, 572, 584, 624, 664, 673, 692, 704, 705], "ζ = 1/2*": [38, 39, 51, 62, 65, 70, 75, 102, 105, 106, 112, 115, 118, 142, 150, 161, 170, 170, 183, 188, 208, 220, 245, 255, 278, 297, 301, 308, 339, 376, 382, 384, 425, 426, 433, 437, 449, 471, 520, 527, 583, 596, 622, 664, 668, 692, 699, 706], "ζ = 1": [50, 56, 60, 63, 72, 76, 85, 92, 93, 101, 112, 116, 140, 144, 149, 155, 163, 165, 179, 182, 212, 218, 245, 257, 275, 294, 303, 305, 339, 369, 376, 378, 424, 432, 433, 437, 450, 483, 519, 531, 583, 619, 639, 643, 665, 692, 699, 703]}, "(0, ζ, 0)": {"ζ = 0": [0, 0, 0, 38, 42, 78, 83, 108, 112, 115, 115, 118, 123, 125, 144, 166, 172, 174, 186, 190, 216, 222, 247, 252, 287, 295, 296, 310, 346, 381, 384, 392, 392, 420, 443, 445, 447, 491, 520, 523, 572, 584, 614, 625, 673, 692, 705, 737], "ζ = 1/2": [-14, 54, 57, 64, 73, 78, 86, 88, 103, 105, 106, 119, 121, 137, 139, 156, 161, 177, 178, 184, 208, 224, 248, 267, 287, 290, 294, 309, 339, 374, 379, 383, 406, 420, 435, 437, 469, 480, 517, 523, 584, 584, 622, 645, 666, 696, 706, 722], "ζ = 7/12*": [-11, 49, 50, 65, 77, 78, 87, 97, 100, 106, 108, 121, 124, 139, 145, 151, 160, 173, 176, 182, 208, 224, 249, 264, 285, 292, 295, 308, 340, 372, 380, 383, 402, 419, 437, 439, 471, 479, 517, 525, 584, 589, 622, 649, 667, 696, 705, 715], "ζ = 1": [50, 56, 60, 63, 72, 76, 85, 92, 93, 101, 112, 116, 140, 144, 149, 155, 163, 165, 179, 182, 212, 218, 245, 257, 275, 294, 303, 305, 339, 369, 376, 378, 424, 432, 433, 437, 450, 483, 519, 531, 583, 619, 639, 643, 665, 692, 699, 703]}, "(0, 0, ζ)": {"ζ = 0": [0, 0, 0, 42, 45, 78, 83, 108, 112, 115, 115, 116, 118, 131, 138, 144, 174, 174, 175, 190, 205, 247, 252, 284, 294, 296, 310, 336, 340, 382, 384, 392, 420, 430, 443, 446, 447, 449, 523, 548, 572, 584, 624, 651, 664, 686, 692, 705], "ζ = 1/24*": [-2, 6, 12, 43, 45, 78, 83, 108, 113, 115, 115, 117, 118, 131, 138, 145, 174, 174, 175, 190, 205, 246, 253, 284, 294, 296, 310, 337, 341, 382, 383, 393, 420, 429, 442, 444, 448, 450, 523, 548, 572, 584, 624, 651, 664, 686, 692, 705], "ζ = 1/4*": [24, 36, 45, 59, 65, 83, 85, 100, 109, 114, 118, 119, 126, 128, 140, 147, 167, 169, 170, 196, 199, 237, 257, 273, 296, 299, 317, 341, 345, 367, 382, 403, 415, 419, 437, 437, 454, 456, 527, 544, 581, 592, 627, 646, 665, 683, 694, 703], "ζ = 1/2": [42, 42, 62, 62, 87, 87, 102, 102, 109, 109, 118, 118, 130, 130, 144, 144, 162, 162, 173, 173, 219, 219, 263, 263, 298, 298, 335, 335, 355, 355, 388, 388, 415, 415, 434, 434, 458, 458, 536, 536, 597, 597, 633, 633, 673, 673, 699, 699]}}, "density_of_states": {"bin_width_cm-1": 40, "percent_of_modes": [2, 9, 13, 10, 8, 4, 5, 6, 4, 6, 7, 5, 1, 3, 3, 4, 3, 6, 0], "percent_imaginary": "<0.1"}, "mean_frequency_cm-1": null, "zero_point_energy_meV_per_atom": null, "vibrational_entropy_J_per_K_mol_atoms": null, "isochoric_heat_capacity_J_per_K_mol_atoms": null}, "structure": {"cell": {"a": 13.034, "b": 6.119, "c": 7.661, "beta": 123.26}, "sites": [["Ba", "8f", 0.1624, 0.4948, 0.4803], ["Te", "4a", 0, 0, 0], ["O", "4e", 0, 0.8744, 0.25], ["O", "8f", 0.0543, 0.2797, 0.1232], ["O", "8f", 0.1664, 0.0958, 0.6262]], "relaxed_in": "r²SCAN", "starting_structure": "a calculated one from the Open Quantum Materials Database"}, "ground_state": {"method": "r²SCAN", "program": "our DFT code", "energy_above_hull_meV_per_atom": 38, "magnetic_order": "none"}, "notes_on_the_results": {"notes": ["The force constants are from frozen waves at 6 distinct wavevectors, on a superlattice that is at least 12 Å across. One more wave was calculated, where the interpolation was imaginary.", "There are imaginary modes at 1 of the 7 wavevectors that were calculated. The lowest calculated mode is 14i cm⁻¹ at q = (0, 1/2, 0). It has 58% of its kinetic energy on Ba and 36% on O. O moves furthest. So the crystal would probably distort at 0 K, unless zero-point motion prevents it. Heat can make such a structure stable, which harmonic phonons can't show.", "The sums over the modes don't count as values, since they need every mode to be real. With every imaginary mode taken as a real one of the same size, the sums over the zone give a mean frequency of 308 cm⁻¹, a zero-point energy of 57.2 meV per atom, and at 298 K an entropy of 25.0 and a heat capacity of 20.1 J/(K·mol of atoms). The lowest gap in the spectrum runs from 491 to 517 cm⁻¹.", "The dispersion's lines are in the reciprocal axes of the conventional cell, and run from Γ up to the wave that doubles the primitive cell. A point with * is interpolated, which is least sure for the lowest branches, and can make a real mode imaginary. At ζ = 0 the longitudinal modes have their shift for that direction. Here the interpolation may well make the lowest modes too soft."]}, "run_times": {"this_property": ["Our DFT code, r²SCAN single point, 30 runs (16 atoms, 64 k-points): 18 to 32 s each on 4 vCPUs (AMD EPYC), summing to 11 min.", "Our DFT code, r²SCAN single point, 102 runs: from 13 s (32 atoms, 32 k-points) to 33 s (64 atoms, 16 k-points) on 16 vCPUs, summing to 30 min.", "Our DFT code, r²SCAN DFPT permittivity and Born charges with their ground state (16 atoms, 36 k-points, further k-points of its own for the field's response): 17 s on 16 vCPUs (AMD EPYC).", "phonopy, phonon spectrum and thermal properties from given force constants (16 atoms): 7 s on 4 vCPUs (AMD EPYC).", "phonopy, phonon density of states from given force constants (16 atoms): 4 s on 4 vCPUs (AMD EPYC).", "phonopy, phonon dispersion from given force constants (16 atoms): 2 s on 4 vCPUs (AMD EPYC).", "Together these used 8.9 vCPU-hours."]}}